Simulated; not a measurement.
{"formula": "Ba2Nb15O32", "space_group": "R-3", "property": "effective masses", "method": {"name": "HSE06 without spin–orbit coupling or phonons, as the bare bands' conductivity masses, averaged over each edge's carriers at 300 K", "program": "dft"}, "notes": ["Coordinates of k are in the reciprocal axes of the conventional cell.", "The remaining notes are on the crystal's structure and ground state.", "Without a U, r²SCAN can turn an insulating oxide or halide with moments into a metal.", "r²SCAN can give a metal moments that are too large, or that the real one lacks, and can choose the wrong order."], "caution": "Some of these results are doubtful; see the notes after them.", "values": {"electron_mass_mₑ": 1.7, "electron_mass_in_the_lightest_direction_mₑ": 1.4, "electron_mass_in_the_heaviest_direction_mₑ": 3.1, "electron_density_of_states_mass_mₑ": 2.4, "effective_density_of_conduction_states_at_300_K_per_cm3": 9.4e+19, "hole_mass_mₑ": 1.1, "hole_mass_in_the_lightest_direction_mₑ": 0.65, "hole_mass_in_the_heaviest_direction_mₑ": 1.7, "hole_density_of_states_mass_mₑ": 0.59, "effective_density_of_valence_states_at_300_K_per_cm3": 1.1e+19}, "structure": {"cell": {"a": 7.805, "c": 35.598}, "sites": [["Ba", "6c", 0, 0, 0.3617], ["Nb", "3a", 0, 0, 0], ["Nb", "6c", 0, 0, 0.1393], ["Nb", "18f", 0.0234, 0.2167, 0.533], ["Nb", "18f", 0.0685, 0.4786, 0.4004], ["O", "6c", 0, 0, 0.238], ["O", "18f", 0.014, 0.2175, 0.0321], ["O", "18f", 0.0311, 0.2329, 0.4316], ["O", "18f", 0.0577, 0.2343, 0.2934], ["O", "18f", 0.0622, 0.2353, 0.8959], ["O", "18f", 0.0703, 0.2396, 0.1668]], "relaxed_in": "r²SCAN", "starting_structure": "a calculated one from the Materials Project"}, "ground_state": {"method": "r²SCAN", "program": "dft", "energy_above_hull_meV_per_atom": 0, "magnetic_order": "ferromagnetic"}, "notes_on_the_results": {"notes": ["Electrons at 300 K, from the DFT code's levels in HSE06, without spin–orbit coupling, which isn't set up here for magnets. The sums are on a k-mesh of 2,592 points, which is filled where there are carriers. HSE06's levels were found at 601 distinct points, and give a gap of 0.11 eV. Of the electrons, 14% lie in one valley at Γ and 86% in two valleys that take in k = (0.33, 0.33, 0.25) and the points equivalent to it, 0.02 eV further from the gap.", "Over all their valleys, the conductivity mass is 1.41 mₑ in the ab plane and 3.12 along c, with a harmonic mean of 1.72. The density-of-states mass is 2.42 mₑ, and so the complexity factor is 1.7, which is that mass over the conductivity mass's harmonic mean in all three directions, both unrounded, to the power 3/2. Among the calculated states within 0.1 eV of the edge and the valleys within 0.2 eV, the next band of its spin lies at least 0.19 eV higher at the same wavevector.", "HSE06 can misplace one valley against another by 0.1 eV. The assured values, the least that are left with any one moved that far, though none beyond 0.2 eV is moved towards the edge, are 0.71 mₑ for the density-of-states mass and 0.6 for the complexity factor. With such a move either way, of the farther valleys too, or with none, the conductivity mass is estimated at 0.50 to 1.41 mₑ in whichever direction is then lightest, and 1.78 to 82 in the heaviest.", "The electrons' edge is of the majority spin. The density-of-states mass is that of one band with both spins which would hold as many carriers. In these bands the largest site moment is 0.28 μB, against r²SCAN's 0.17 μB. The masses are averaged over any magnetic domains, with the moments held in their order, which a real crystal may have lost at 300 K.", "The least direct gap is only 0.11 eV. Light masses often go nearly as that gap, and then share HSE06's error in it. Their mean at 300 K can be well above the mass at the edge itself.", "Holes at 300 K, from the DFT code's levels in HSE06, without spin–orbit coupling, which isn't set up here for magnets. The sums are on a k-mesh of 1,800 points, which is filled where there are carriers. HSE06's levels were found at 198 distinct points, and give a gap of 0.11 eV. The holes lie in one valley at Γ.", "Over all their valleys, the conductivity mass is 1.68 mₑ in the ab plane and 0.65 along c, with a harmonic mean of 1.10. The density-of-states mass is 0.59 mₑ, and so the complexity factor is 0.4, which is that mass over the conductivity mass's harmonic mean in all three directions, both unrounded, to the power 3/2. Among the calculated states within 0.1 eV of the edge, the next band of its spin lies at least 1.64 eV lower at the same wavevector.", "The holes' edge is of the majority spin. The density-of-states mass is that of one band with both spins which would hold as many carriers. In these bands the largest site moment is 0.28 μB, against r²SCAN's 0.17 μB. The masses are averaged over any magnetic domains, with the moments held in their order, which a real crystal may have lost at 300 K.", "HSE06 can hold up moments and open a false gap in a compound of a 4d or 5d metal that is really a metal, as many ruthenates and molybdates are.", "The remaining notes are on the crystal's structure and ground state.", "The ground state's Fermi level lies less than 0.1 eV above a gap of about 1.1 eV, with 1 electron between them for every 49 atoms."], "on_the_method": {"known_error": "We have no test on magnets or on so narrow a gap, and in our tests on 15 crystals without moments and with gaps over 1 eV, HSE06's electron masses were typically 10% from the measured ones, while holes' are less sure."}}, "run_times": {"this_property": ["HSE06 single point with band energies, 113 runs (49 atoms, 16 k-points, spin-polarised): from 6.3 min (bands at 2 k-points) to 49 min (bands at 6 k-points) on 32 vCPUs, summing to 22 h.", "PBEsol+U single point, 2 runs (49 atoms, 4 k-points, spin-polarised): 38 to 58 s each on 4 vCPUs (AMD EPYC).", "PBEsol+U search for the lowest filling of the orbitals (49 atoms, 4 k-points, spin-polarised, light settings): 4.6 min on 16 vCPUs (AMD EPYC).", "Together these used 715 vCPU-hours."]}}